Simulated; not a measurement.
{"formula": "ScHfTa2C4", "space_group": "P2/m", "property": "relaxed structure and formation energy", "method": {"name": "r²SCAN", "program": "dft", "known_error": "On alloys and other crystals with few anions or none in our tests, it missed measured formation enthalpies by 0.05 eV per atom and volumes by 1.5% on average. Its competing phases and elements may have used any of our builds. Put on one zero, their energies agreed within 0.13 meV per atom in nine of ten, but about one magnetic run in fifty ended in another state."}, "notes": ["A learned potential took the relaxation's first steps, and DFT finished it. No distortion of lower symmetry was looked for, except any that an order of spins or orbitals brings, so the crystal may be unstable against one.", "The values with spin–orbit coupling rest on a further run, with no atom moved. All the others leave it out.", "The hull is built from a list of measured and predicted phases of these elements, in the same method. Most of those were relaxed by a learned potential and then loosely by DFT, which in a few left the potential's cell as it was.", "In our tests the cohesive energies of 22 transition metals missed by 0.4 eV per atom on average, and a compound carries its elements' errors in proportion.", "The states at the Fermi level are averaged over about 0.1 eV.", "A label such as Ta1 counts that element's sites, in the structure's order.", "Our list of phases has no other structure of this formula, so none was compared."], "structure": {"cell": {"a": 5.54, "b": 3.201, "c": 5.585, "beta": 109.22}, "sites": [["Sc", "1a", 0, 0, 0], ["Hf", "1e", 0.5, 0.5, 0], ["Ta", "1f", 0, 0.5, 0.5], ["Ta", "1g", 0.5, 0, 0.5], ["C", "2m", 0.2475, 0, 0.739], ["C", "2n", 0.2561, 0.5, 0.2637]], "relaxed_in": "r²SCAN", "before_relaxation": {"source": "a calculated one from the Alexandria database", "space_group": "P2/m", "cell": {"a": 5.552, "b": 3.216, "c": 5.598, "beta": 109.26}, "sites": [["Sc", "1a", 0, 0, 0], ["Hf", "1e", 0.5, 0.5, 0], ["Ta", "1f", 0, 0.5, 0.5], ["Ta", "1g", 0.5, 0, 0.5], ["C", "2m", 0.2477, 0, 0.7396], ["C", "2n", 0.2558, 0.5, 0.263]]}}, "values": {"formation_energy_eV_per_atom": -0.904, "energy_above_hull_meV_per_atom": 0, "cohesive_energy_eV_per_atom": 8.0, "band_gap_eV": 0.0, "states_at_fermi_level_per_eV_per_atom": 0.19, "unenhanced_sommerfeld_coefficient_mJ_per_K2_per_mol_of_atoms": 0.44, "density_g_per_cm3": 11.25, "volume_Å3_per_atom": 11.69, "magnetic_order": "none", "formation_energy_with_spin_orbit_eV_per_atom": -0.901, "band_gap_with_spin_orbit_eV": 0.0, "states_at_fermi_level_with_spin_orbit_per_eV_per_atom": 0.19, "dimensions_of_bonding": 3, "is_polar": false, "nearest_neighbours_Å": {"Ta–C": 2.23, "Hf–C": 2.3, "Sc–C": 2.31}, "neighbours": {"Sc": "6 C (2 at 2.31 and 4 at 2.32 Å), 4 Hf at 3.20 Å, 2 Sc at 3.20 Å and 6 Ta at 3.22 Å [ScC₆ octahedron]", "Hf": "6 C at 2.30 Å, 4 Sc at 3.20 Å, 2 Hf at 3.20 Å and 6 Ta at 3.22 Å [HfC₆ octahedron]", "Ta1": "6 C (2 at 2.23 and 4 at 2.24 Å), 6 Ta at 3.20 Å, 4 Sc at 3.22 Å and 2 Hf at 3.22 Å [TaC₆ octahedron]", "Ta2": "6 C at 2.23 Å, 6 Ta at 3.20 Å, 4 Hf at 3.22 Å and 2 Sc at 3.22 Å [TaC₆ octahedron]", "C1": "3 Ta (1 at 2.23 and 2 at 2.24 Å), 2 Hf at 2.30 Å and 1 Sc at 2.31 Å", "C2": "3 Ta at 2.23 Å, 1 Hf at 2.30 Å and 2 Sc at 2.32 Å"}, "lowest_mixture_of_other_formulas": [{"formula": "ScTa2C3", "space_group": "Immm", "share_of_atoms": 0.45, "formation_energy_eV_per_atom": -0.83, "structure_is_from": "Alexandria"}, {"formula": "Hf5TaC6", "space_group": "C2/m", "share_of_atoms": 0.3, "formation_energy_eV_per_atom": -1.049, "structure_is_from": "Alexandria"}, {"formula": "Sc2Ta3C5", "space_group": "C2/m", "share_of_atoms": 0.25, "formation_energy_eV_per_atom": -0.83, "structure_is_from": "our own calculations"}], "energy_above_that_mixture_meV_per_atom": -8}, "notes_on_the_results": {"notes": ["Through its 6 C, Sc shares edges with 2 Sc, 4 Hf and 6 Ta, and corners with 6 Ta. Through its 6 C, Hf shares edges with 4 Sc, 2 Hf and 6 Ta, and corners with 6 Ta. Through its 6 C, Ta1 shares edges with 4 Sc, 2 Hf and 6 Ta, and corners with 6 Hf. Through its 6 C, Ta2 shares edges with 2 Sc, 4 Hf and 6 Ta, and corners with 6 Sc.", "The formation energy is relative to hcp Sc (ferromagnetic in r²SCAN, unlike the real metal; the moments lower that metal by about 40 meV per Sc atom), hcp Hf, bcc Ta and graphite.", "The relaxed crystal is itself among the listed phases, one from Alexandria.", "No lower state came from starting with parallel spins."]}, "run_times": {"relaxation_and_ground_state": ["The learned potential PET-MAD, first guess at the structure, which DFT may not use (8 atoms): 14 s on 4 vCPUs (Intel Xeon).", "r²SCAN single point, 4 runs (8 atoms): from 10 s (96 k-points, spin-polarised) to 19 s (336 k-points, spin-polarised, light settings) on 4 vCPUs, summing to 59 s.", "r²SCAN single point (8 atoms, 972 k-points): 9 s on 16 vCPUs (AMD EPYC).", "r²SCAN relaxation, 2 runs (8 atoms): 11 s (384 k-points, 6 steps) and 21 s (972 k-points, 4 steps) on 16 vCPUs (AMD EPYC).", "r²SCAN single point with band energies (8 atoms, 432 k-points, bands at 636 k-points): 15 s on 16 vCPUs (AMD EPYC).", "r²SCAN single point with density of states (8 atoms, 250 k-points, 2,000-point k-mesh for the density of states): 11 s on 16 vCPUs (AMD EPYC).", "r²SCAN+SOC single point with density of states (8 atoms, 250 k-points, 2,000-point k-mesh for the density of states): 23 s on 16 vCPUs (AMD EPYC).", "Together these used 29 vCPU-minutes."]}}